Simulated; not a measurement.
{"material": "amorphous Sb₃₄As₂₃Se₄₃", "nominal_atomic_percent": {"As": 23.0, "Sb": 34.0, "Se": 43.0}, "how_its_cells_were_made": "A learned potential (a NEP) cooled 6 melts of about 100 atoms (starting temperature 1200 K) at 0.7 K/ps, under 0.3 GPa, and another, PET-MAD, annealed them. VASP, in r²SCAN+rVV10 without spin, then relaxed each glass's atoms and volume at 0 K. The melts were cooled under a load, which was chosen to bring six trial glasses near their measured densities. So fast a quench leaves more disorder than a real glass has, and the composition may really crystallise or unmix.", "cell": "Number 5 of 6. One cell's values scatter about the glass's.", "atoms_in_the_cell": {"As": 23, "Sb": 33, "Se": 42}, "structure": {"method": "A learned potential's quench, last relaxed in r²SCAN+rVV10 by our DFT code.", "cubic_cell_side_angstrom": 14.154, "positions_angstrom": {"As": [[1.74, 2.15, 9.51], [2.03, 7.93, 2.96], [5.04, 12.63, 12.59], [10.63, 11.4, 11.46], [4.21, 2.12, 13.37], [3.79, 10.54, 4.35], [2.11, 6.48, 10.72], [1.6, 1.25, 3.82], [5.7, 12.58, 0.85], [2.49, 8.6, 5.26], [8.22, 2.4, 4.6], [2.6, 0.27, 10.91], [0.53, 9.74, 6.17], [6.07, 10.45, 11.91], [6.67, 3.53, 6.16], [10.27, 3.07, 5.82], [2.28, 10.31, 2.35], [8.21, 5.72, 2.13], [9.38, 4.17, 13.0], [2.88, 12.66, 5.18], [1.88, 1.27, 13.01], [4.56, 3.48, 4.74], [12.79, 8.43, 5.37]], "Sb": [[14.01, 9.87, 10.06], [7.84, 0.09, 5.96], [13.56, 7.5, 2.97], [7.5, 10.44, 3.23], [13.86, 2.9, 0.96], [11.51, 10.42, 4.02], [1.02, 7.71, 8.52], [14.07, 1.66, 5.88], [7.18, 0.5, 2.09], [0.39, 11.97, 4.54], [4.75, 7.48, 7.14], [6.9, 0.02, 11.36], [0.73, 8.62, 13.58], [12.18, 4.23, 2.92], [8.35, 8.13, 12.26], [9.06, 10.51, 6.9], [4.21, 8.24, 11.69], [3.85, 4.82, 9.51], [2.41, 12.4, 7.81], [4.42, 9.8, 0.75], [10.22, 7.48, 1.4], [1.0, 4.52, 12.19], [1.81, 3.75, 2.81], [1.68, 13.12, 0.24], [12.96, 14.13, 11.92], [5.43, 5.34, 1.71], [10.01, 14.12, 13.91], [6.06, 10.6, 9.23], [11.07, 6.15, 7.02], [12.42, 4.07, 10.16], [10.67, 7.86, 9.3], [13.94, 0.15, 2.15], [9.86, 2.79, 9.51]], "Se": [[6.0, 13.63, 4.19], [5.15, 2.83, 2.46], [3.31, 7.5, 14.15], [8.3, 11.93, 8.94], [11.83, 9.99, 8.44], [7.85, 1.43, 13.34], [9.33, 3.76, 1.25], [0.01, 5.9, 14.1], [3.07, 5.46, 7.08], [4.94, 5.81, 4.21], [9.04, 4.84, 8.23], [10.6, 1.33, 7.47], [8.67, 12.19, 12.76], [6.49, 6.61, 12.96], [13.49, 1.74, 9.56], [11.7, 1.95, 4.16], [13.27, 13.37, 6.34], [12.3, 11.79, 13.16], [3.45, 4.38, 13.31], [5.14, 2.04, 11.14], [0.73, 12.96, 10.62], [13.04, 8.15, 11.73], [4.85, 12.83, 8.67], [8.47, 8.21, 7.88], [5.85, 8.52, 2.54], [5.86, 6.48, 9.32], [8.83, 5.56, 4.34], [12.66, 9.81, 1.81], [9.48, 13.34, 2.21], [13.12, 4.75, 7.68], [9.45, 8.72, 3.9], [2.36, 1.02, 7.48], [10.4, 6.42, 12.92], [2.25, 10.09, 11.97], [3.69, 13.6, 1.81], [9.05, 9.46, 0.28], [6.71, 10.42, 5.74], [0.12, 4.96, 4.46], [3.24, 9.14, 8.59], [11.41, 2.93, 12.83], [11.1, 13.45, 10.24], [6.36, 1.53, 7.53]]}}, "density": {"method": "The volume that VASP's r²SCAN+rVV10 gave after the learned potential's quench.", "known_error": "It was about 4% under the measured density in 32 chalcogenide glasses and films.", "g_per_cm3": 5.31}, "thermal_conductivity": {"method": "Calculated by the harmonic theory of Allen and Feldman, in r²SCAN+rVV10 without spin, by our plane-wave PAW DFT code. That relaxed the cell's atoms again at its volume, to 0.003 eV/Å, and found its force constants by perturbation theory, at 300 eV and Γ. They were interpolated to 4×4×4 wavevectors, with the long-ranged forces of the Born charges. A mode's diffusivity sums its couplings to the others by the heat flux, and we gave that sum's delta function a Gaussian's standard deviation of 0.36 meV, which is four spacings of the lower half of the modes. The modes have Bose–Einstein statistics, and the structure is frozen at every temperature. Anharmonicity, the long free paths of sound waves, any electrons' heat and a film's interfaces are left out.", "known_error": "It usually reads low, and it failed its check on changes. For about 35 chalcogenide glasses and films at room temperature, it gave a median of about 0.75 of the measured value, and 0.6 to 1.15 for eight in ten. Most bulk selenides read about 0.7, as did Ge₂Sb₂Te₅, the best-measured film, while one laboratory's films and two Te-rich glasses mostly read high. It followed the changes among bulk Ge–Ga–Se glasses, but among like tellurides it did worse than assuming none. Other temperatures are unchecked, and many such glasses soften or crystallise below 600 K.", "at_300_k_w_per_m_k": 0.16, "along_x_y_and_z_at_300_k_w_per_m_k": [0.165, 0.154, 0.161], "by_temperature_w_per_m_k": {"100 K": 0.146, "150 K": 0.154, "200 K": 0.158, "250 K": 0.159, "300 K": 0.16, "400 K": 0.161, "500 K": 0.162, "600 K": 0.162}}, "dielectric_response": {"method": "Perturbation theory in r²SCAN+rVV10 by our DFT code, on one shifted k-point, with the ions' part from the harmonic modes at Γ. One soft mode can dominate that part in a cell.", "known_error": "These weren't checked against measurements, and defect levels in a quenched cell's gap can inflate them. In 99 chalcogenide cells the electronic constant was a median 6% above that of a method in VASP, and the static one 9%. In this cell, the program warned that the k-points may be too few for this response.", "electronic_dielectric_constant": 14.4, "static_dielectric_constant": 27.4, "mean_born_charges_e": {"As": 0.27, "Sb": 2.43, "Se": -2.06}}, "run_times": ["r²SCAN+rVV10 relaxation, perturbation theory with a field and Allen–Feldman sums in our DFT code (98 atoms): 754 s on 16 vCPUs (AMD EPYC)."]}